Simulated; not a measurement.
{"material": "amorphous SiO₂/largely crystalline HfO₂ with an oxide layer of Ho, at 3.6×10¹⁴ cations/cm²", "family": "thinner and thicker dipole layers between amorphous silica and largely crystalline hafnia", "design": {"dopant": "Ho", "codopant": null, "share": 50, "cations": 4}, "added_cations_1e14_per_cm2": {"Ho": 3.63}, "method": "Learned potentials made this structure. NEP89 quenched the two films, and PET-MAD relaxed them, and then, with every mass set to 25 u, melted the middle of the stack at 5000 K, held it at 3200 K for 4.5 ps, cooled it to 1400 K in 9 ps and then to 100 K, and relaxed it. r²SCAN in our DFT code at 500 eV (PAW, Γ point, dipole correction) then relaxed it for up to 12 steps, towards 0.12 eV/Å. Atoms tagged 0 stayed where the potentials put them, and those tagged 2 moved as one body. The undoped stacks' and crystalline oxides' values were calculated beforehand in our DFT code, with the same PAW files. A threshold shift is the vacuum step of a blank, which is the same stack with a layer of HfO₂, less this stack's. The learned potential is poor for open 4f shells, so it melted Y in place of Ho, and only the DFT relaxation tells the two apart. There Ho is trivalent, with its 4f electrons held in the core, so their levels are left out of the gap. The blank's layer has as many cations as this one. What HSE06 adds to the blank is taken from a blank with eight. No cell was tested for whether bonds still join the silica to the hafnia.", "check_against_measurements": "At this dose the method failed its check. With La, Al and Y, mean shifts from the blank were 0.165 V off, where predicting no shift gives 0.166, though the three came out in the measured order. From the stack with no layer, which wasn't the check's zero, they were 0.05 V off. The measured values were interpolated or scaled from other doses, and the other elements and quantities are unchecked at this one. No measured shift was compared for Ho.", "limits": "There is no silicon channel, gate metal or fixed charge, and the layer was put at the interface by hand. The potentials have no explicit long-range electrostatics. PET-MAD's energies favour large dipoles more than r²SCAN's do, so it probably exaggerates differences between layers. The slab's free faces can set its gap. The melt's height is fixed by an assumed volume for each oxide, which the added thickness mostly repeats.", "note": "This is one small glass. Its step scatters from glass to glass by 0.6 to 1.2 V, depending on the layer, so only the mean of many is a prediction. A state's shares are as our DFT code divides it among the atoms, and another division would give other shares.", "caution": "Some of these results are doubtful; see the notes after them.", "zero_of_the_shifts": "The blank only adds HfO₂ to HfO₂, which should shift nothing, yet its vacuum step lies 0.21 ± 0.05 V from that of the stack with no layer, for an unknown cause. So the zero of these shifts is unsure by about that much, and those from the blank were mostly more negative than the measured ones. This layer's mean shift is negative from the blank and positive from the stack with no layer, so the calculation doesn't show which way it moves a threshold.", "threshold_shift_of_all_cells_V": {"mean": -0.063, "standard_error": 0.062, "cells": 128, "mean_from_the_stack_with_no_layer": 0.15}, "r2SCAN": {"vacuum_step_hafnia_less_silica_eV": -1.632, "slab_gap_eV": 4.136, "highest_filled_state_shares": {"O": 0.95, "Si": 0.0, "Hf": 0.03, "Ho": 0.01}, "lowest_empty_state_shares": {"O": 0.42, "Si": 0.0, "Hf": 0.57, "Ho": 0.0}, "threshold_shift_V": 0.969, "largest_force_left_eV_per_angstrom": 0.118, "dopants": {"Ho": {"effective_coordination_number": 5.3, "oxygen_bond_angstrom": 2.233, "share_of_its_oxygens_on_Si": 0.41, "share_of_its_oxygens_on_Hf": 0.76}}, "Si_O_Si_bridges": 43, "oxygens_on_one_Si": 10, "O_O_bonds": 0}, "structure_from_the_learned_potentials": {"cell_angstrom": [10.5, 10.5, 28.0], "elements": "O O O O O O O O O Si O O Si Si O Si Si Si O O O O O O O Si O O O O O Si O O O O O O O O O O Si Si Si O Si O O O Si O O O Si Si O O Si Si Si O Si O Si Si O O Si O Si Si O Hf O O Hf Hf Hf O O Hf Hf O O O O Hf O O O O Hf Hf Hf Hf Hf O O O O Hf Hf O O O Hf O Hf O O O Hf Hf O O Hf O O Hf O Hf O O O Hf Hf O O O O O O Hf O O O O O O O O O O O Ho O O Ho Ho Ho O O O", "tags": "0110111011010100010100100010011100100001110011011111110100010000010011112111221212211112112211111122211222221222112122222212122111112212221211111111111111", "positions_angstrom": [[2.528, 2.356, 7.931], [4.83, 6.392, 12.396], [9.856, 0.161, 10.915], [9.384, 2.866, 5.658], [2.774, 4.365, 10.947], [10.205, 1.937, 12.972], [7.53, 9.365, 14.988], [5.701, 1.542, 8.316], [4.302, 0.376, 12.11], [2.544, 8.508, 9.716], [9.777, 0.232, 5.928], [0.44, 6.112, 11.831], [1.121, 2.605, 8.705], [8.013, 10.489, 13.891], [4.651, 5.591, 5.388], [5.046, 5.304, 8.543], [5.757, 1.38, 6.703], [10.155, 9.468, 9.852], [10.267, 6.33, 7.744], [5.57, 2.444, 13.2], [6.161, 8.542, 8.046], [0.676, 4.146, 8.548], [5.638, 8.522, 10.922], [8.3, 8.687, 6.376], [2.06, 7.514, 8.529], [2.782, 2.344, 6.312], [0.138, 0.089, 18.999], [6.246, 7.569, 5.603], [6.214, 5.723, 7.511], [9.639, 8.034, 10.42], [1.291, 9.503, 9.842], [9.176, 2.673, 14.043], [2.756, 3.814, 5.624], [6.211, 10.37, 6.229], [6.302, 1.771, 10.796], [10.495, 1.789, 7.864], [9.468, 9.701, 8.382], [2.093, 6.323, 6.219], [4.251, 1.66, 6.09], [3.038, 7.908, 11.223], [1.306, 2.234, 10.259], [3.902, 9.163, 9.132], [6.706, 8.83, 6.549], [8.045, 3.649, 6.245], [4.602, 7.974, 12.098], [3.876, 2.138, 10.172], [3.29, 5.213, 6.207], [8.537, 6.358, 12.336], [9.456, 9.988, 13.349], [4.827, 6.662, 9.388], [2.663, 2.797, 11.0], [5.557, 4.018, 9.411], [3.276, 0.558, 14.533], [2.82, 7.446, 15.483], [1.117, 7.121, 7.258], [5.75, 1.184, 12.216], [1.428, 1.684, 5.664], [7.371, 4.934, 5.416], [9.78, 4.975, 8.51], [10.436, 0.415, 12.419], [6.162, 5.963, 5.905], [6.855, 2.518, 6.268], [9.676, 9.382, 6.812], [8.59, 4.231, 7.684], [10.389, 1.69, 6.232], [5.24, 8.248, 9.341], [3.717, 4.89, 7.737], [0.492, 8.458, 6.566], [2.927, 0.712, 12.944], [9.204, 5.441, 9.936], [5.36, 2.406, 9.632], [9.523, 6.555, 11.089], [3.453, 9.168, 22.612], [3.686, 9.149, 15.488], [10.162, 5.307, 18.937], [10.019, 3.57, 15.134], [1.704, 2.767, 22.181], [1.704, 8.016, 22.179], [2.924, 5.513, 15.727], [6.955, 6.727, 22.548], [3.323, 7.569, 18.654], [3.453, 5.352, 21.081], [5.204, 8.015, 22.18], [8.354, 3.206, 17.627], [6.335, 3.704, 15.505], [2.212, 9.745, 16.934], [6.909, 0.365, 18.862], [10.457, 0.102, 21.081], [4.79, 5.681, 17.109], [9.776, 6.912, 14.752], [10.451, 3.918, 22.605], [5.202, 9.482, 20.792], [10.033, 5.409, 13.597], [5.05, 1.505, 18.412], [5.198, 7.182, 18.253], [9.019, 1.476, 18.46], [8.062, 7.37, 15.492], [7.571, 8.062, 17.461], [10.454, 6.728, 22.548], [3.455, 1.478, 22.554], [1.704, 4.231, 20.79], [8.919, 6.845, 18.557], [7.011, 9.998, 16.971], [8.706, 9.486, 20.788], [1.706, 1.505, 20.6], [8.707, 6.757, 20.594], [8.704, 2.765, 22.174], [10.455, 9.169, 22.606], [6.756, 4.44, 17.25], [6.951, 3.916, 22.601], [5.2, 1.503, 20.594], [6.955, 1.476, 22.545], [10.211, 4.258, 17.159], [1.723, 8.725, 18.591], [5.204, 6.754, 20.596], [0.036, 7.896, 18.163], [5.202, 2.766, 22.175], [8.703, 4.234, 20.786], [8.709, 1.506, 20.592], [10.453, 5.351, 21.079], [1.706, 6.753, 20.596], [6.954, 0.1, 21.079], [8.775, 0.314, 16.947], [3.454, 3.919, 22.607], [6.68, 6.342, 14.818], [6.953, 5.351, 21.079], [3.454, 0.101, 21.085], [4.35, 8.687, 13.533], [3.492, 0.197, 19.04], [0.183, 2.57, 18.09], [1.605, 4.713, 16.894], [3.583, 2.324, 17.255], [1.707, 9.48, 20.788], [8.705, 8.018, 22.176], [6.898, 5.909, 18.897], [3.454, 6.726, 22.551], [10.454, 1.477, 22.551], [5.201, 4.232, 20.785], [5.611, 0.837, 16.514], [6.954, 9.167, 22.605], [5.87, 3.237, 18.473], [1.497, 5.341, 14.149], [8.605, 5.725, 16.833], [8.207, 1.473, 14.555], [5.161, 8.702, 16.827], [4.58, 2.432, 15.212], [4.016, 4.499, 14.412], [2.632, 2.272, 12.55], [6.187, 4.763, 13.482], [2.644, 5.815, 12.378], [1.874, 1.304, 18.029], [6.861, 0.127, 12.772], [8.453, 3.927, 13.297], [1.507, 10.462, 12.597]]}, "structure_after_r2SCAN": {"cell_angstrom": [10.5, 10.5, 28.0], "elements": "O O O O O O O O O Si O O Si Si O Si Si Si O O O O O O O Si O O O O O Si O O O O O O O O O O Si Si Si O Si O O O Si O O O Si Si O O Si Si Si O Si O Si Si O O Si O Si Si O Hf O O Hf Hf Hf O O Hf Hf O O O O Hf O O O O Hf Hf Hf Hf Hf O O O O Hf Hf O O O Hf O Hf O O O Hf Hf O O Hf O O Hf O Hf O O O Hf Hf O O O O O O Hf O O O O O O O O O O O Ho O O Ho Ho Ho O O O", "tags": "0110111011010100010100100010011100100001110011011111110100010000010011112111221212211112112211111122211222221222112122222212122111112212221211111111111111", "positions_angstrom": [[2.528, 2.356, 7.931], [4.737, 6.435, 12.365], [9.798, 0.225, 10.855], [9.384, 2.866, 5.658], [2.74, 4.435, 10.945], [10.071, 2.037, 12.888], [7.39, 9.469, 14.922], [5.701, 1.542, 8.316], [4.182, 0.41, 12.04], [2.522, 8.546, 9.684], [9.777, 0.232, 5.928], [0.393, 6.143, 11.796], [1.121, 2.605, 8.705], [7.891, 10.574, 13.822], [4.651, 5.591, 5.388], [5.046, 5.304, 8.543], [5.757, 1.38, 6.703], [10.161, 9.518, 9.835], [10.267, 6.33, 7.744], [5.423, 2.486, 13.135], [6.161, 8.542, 8.046], [0.676, 4.146, 8.548], [5.584, 8.55, 10.91], [8.3, 8.687, 6.376], [2.06, 7.514, 8.529], [2.782, 2.344, 6.312], [-0.074, 0.223, 18.873], [6.246, 7.569, 5.603], [6.214, 5.723, 7.511], [9.678, 8.077, 10.39], [1.293, 9.573, 9.795], [9.008, 2.78, 13.922], [2.756, 3.814, 5.624], [6.211, 10.37, 6.229], [6.264, 1.779, 10.778], [10.495, 1.789, 7.864], [9.468, 9.701, 8.382], [2.093, 6.323, 6.219], [4.251, 1.66, 6.09], [2.982, 7.947, 11.191], [1.296, 2.259, 10.262], [3.888, 9.175, 9.09], [6.706, 8.83, 6.549], [8.045, 3.649, 6.245], [4.521, 8.014, 12.064], [3.856, 2.214, 10.164], [3.29, 5.213, 6.207], [8.487, 6.478, 12.259], [9.342, 10.081, 13.296], [4.82, 6.667, 9.38], [2.639, 2.868, 10.987], [5.571, 4.03, 9.407], [3.14, 0.613, 14.467], [2.612, 7.51, 15.359], [1.117, 7.121, 7.258], [5.632, 1.219, 12.167], [1.428, 1.684, 5.664], [7.371, 4.934, 5.416], [9.78, 4.975, 8.51], [10.324, 0.508, 12.365], [6.162, 5.963, 5.905], [6.855, 2.518, 6.268], [9.676, 9.382, 6.812], [8.59, 4.231, 7.684], [10.389, 1.69, 6.232], [5.218, 8.254, 9.326], [3.717, 4.89, 7.737], [0.492, 8.458, 6.566], [2.82, 0.765, 12.879], [9.18, 5.463, 9.915], [5.346, 2.425, 9.614], [9.505, 6.606, 11.033], [3.203, 9.334, 22.484], [3.476, 9.209, 15.4], [9.929, 5.437, 18.826], [9.827, 3.683, 15.03], [1.454, 2.933, 22.054], [1.455, 8.182, 22.052], [2.74, 5.59, 15.666], [6.706, 6.893, 22.421], [3.091, 7.694, 18.527], [3.204, 5.518, 20.954], [4.955, 8.181, 22.053], [8.15, 3.343, 17.533], [6.12, 3.782, 15.414], [1.982, 9.829, 16.818], [6.659, 0.483, 18.75], [10.208, 0.268, 20.953], [4.585, 5.795, 16.987], [9.639, 6.995, 14.715], [10.202, 4.083, 22.478], [4.953, 9.648, 20.664], [9.89, 5.502, 13.541], [4.814, 1.646, 18.275], [4.968, 7.292, 18.141], [8.815, 1.613, 18.337], [7.901, 7.471, 15.39], [7.352, 8.176, 17.348], [10.205, 6.894, 22.42], [3.206, 1.643, 22.426], [1.455, 4.397, 20.662], [8.678, 6.968, 18.444], [6.79, 10.116, 16.874], [8.457, 9.652, 20.66], [1.457, 1.671, 20.472], [8.458, 6.923, 20.466], [8.454, 2.931, 22.047], [10.205, 9.335, 22.478], [6.554, 4.558, 17.136], [6.702, 4.082, 22.474], [4.951, 1.669, 20.466], [6.706, 1.642, 22.417], [10.013, 4.387, 17.058], [1.478, 8.85, 18.499], [4.954, 6.92, 20.469], [-0.209, 8.028, 18.075], [4.953, 2.932, 22.048], [8.454, 4.4, 20.659], [8.46, 1.672, 20.464], [10.204, 5.517, 20.952], [1.457, 6.919, 20.469], [6.705, 0.266, 20.952], [8.544, 0.452, 16.842], [3.205, 4.085, 22.48], [6.56, 6.406, 14.7], [6.704, 5.517, 20.952], [3.205, 0.266, 20.958], [4.243, 8.741, 13.486], [3.237, 0.362, 18.91], [-0.017, 2.666, 17.908], [1.411, 4.846, 16.857], [3.355, 2.458, 17.104], [1.457, 9.646, 20.66], [8.456, 8.184, 22.049], [6.662, 6.035, 18.784], [3.204, 6.892, 22.424], [10.205, 1.642, 22.424], [4.952, 4.398, 20.658], [5.404, 0.964, 16.396], [6.705, 9.333, 22.477], [5.651, 3.364, 18.353], [1.34, 5.388, 14.107], [8.39, 5.836, 16.732], [8.06, 1.574, 14.447], [4.945, 8.818, 16.734], [4.369, 2.529, 15.092], [3.835, 4.598, 14.308], [2.576, 2.342, 12.537], [6.022, 4.803, 13.418], [2.554, 5.863, 12.389], [1.655, 1.379, 17.809], [6.725, 0.152, 12.723], [8.272, 4.018, 13.176], [1.388, 10.544, 12.55]]}, "notes_on_the_results": {"known_limit": "Where our DFT code holds a lanthanide's 4f shell in the core, it uses pslibrary's PAW files with an added f projector. That projector was set by agreement with VASP, so a repeat in VASP isn't wholly independent. "}, "run_times": ["melt and quench of 2 cells with the learned potential PET-MAD, 64 runs (154 atoms): 1,901 to 5,498 s each on 4 vCPUs (AMD EPYC, Intel Xeon).", "r²SCAN relaxation in our DFT code, 128 runs (154 atoms): 103 to 530 s each on 16 vCPUs (AMD EPYC, Intel Xeon).", "HSE06 single point in our DFT code, 4 runs (154 atoms): 610 to 1,066 s each on 16 vCPUs (AMD EPYC, Intel Xeon)."]}